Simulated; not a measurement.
{"formula": "Rb2KAl3F12", "space_group": "R-3m", "property": "spin–orbit splittings at the band edges", "method": {"name": "r²SCAN with spin–orbit coupling", "program": "dft", "known_error": "In our tests on 11 semiconductors with no atom heavier than tellurium, r²SCAN's split-off energies were typically 5% under the measured ones (in Carrier and Wei, arXiv:cond-mat/0403409), while its gaps are usually too narrow, and its spin splittings have had only one test against measurement (Sakano et al., arXiv:1205.3005)."}, "notes": ["The bands, and so the gap, were made self-consistent with spin–orbit coupling, with no atom moved.", "The crystal has an inversion, which with time reversal keeps every level twofold, so no band's spins are split.", "Coordinates of k are in the reciprocal axes of the conventional cell.", "The remaining notes are on the crystal's structure and ground state.", "The gap of a halide in r²SCAN is typically 25 to 35% too narrow, by our tests."], "values": {"r²SCAN_gap_without_the_coupling_eV": 7.91, "r²SCAN_gap_with_the_coupling_eV": 7.9, "valence_top_at": "near k = (0.17, 0, 1.42)", "conduction_bottom_at": "Γ", "valence_spin_splitting_meV": 0, "valence_spin_splitting_coefficient_α_eV_Å": 0, "conduction_spin_splitting_meV": 0, "conduction_spin_splitting_coefficient_α_eV_Å": 0}, "structure": {"cell": {"a": 7.041, "c": 17.931}, "sites": [["Rb", "6c", 0, 0, 0.3811], ["K", "3a", 0, 0, 0], ["Al", "9d", 0.5, 0, 0.5], ["F", "18h", 0.1252, 0.8748, 0.1553], ["F", "18h", 0.1471, 0.8529, 0.7367]], "relaxed_in": "r²SCAN", "starting_structure": "a calculated one from the Alexandria database"}, "ground_state": {"method": "r²SCAN", "program": "dft", "energy_above_hull_meV_per_atom": 5, "magnetic_order": "none"}, "notes_on_the_results": {"notes": ["Without the coupling, neither edge is a threefold level that lies clear of the other bands, so no split-off energy is given."]}, "run_times": {"this_property": ["r²SCAN+SOC single point with band energies (18 atoms, 50 k-points, with a search for the band edges over many further k-points): 20 s on 16 vCPUs (Intel Xeon)."]}}